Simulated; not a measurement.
{"formula": "PdNTe", "space_group": "P2_1/c", "property": "relaxed structure and formation energy", "method": {"name": "r²SCAN+rVV10", "program": "dft", "known_error": "On layered crystals in our tests, it missed measured formation enthalpies by 0.08 eV per atom and volumes by 1.9% on average. Its competing phases and elements may have used any of our builds. Put on one zero, their energies agreed within 0.13 meV per atom in nine of ten, but about one magnetic run in fifty ended in another state."}, "notes": ["The values with spin–orbit coupling rest on a further run, with no atom moved. All the others leave it out.", "The hull is built from a list of measured and predicted phases of these elements, in the same method. Most of those were relaxed by a learned potential and then loosely by DFT, which in a few left the potential's cell as it was.", "In our tests the cohesive energies of 22 transition metals missed by 0.4 eV per atom on average, and a compound carries its elements' errors in proportion.", "The states at the Fermi level are averaged over about 0.1 eV.", "Our list of phases has no other structure of this formula, so none was compared."], "structure": {"cell": {"a": 11.08, "b": 3.669, "c": 6.621, "beta": 97.2}, "sites": [["Pd", "4e", 0.072, 0.2498, 0.3901], ["N", "4e", 0.4696, 0.0939, 0.4539], ["Te", "4e", 0.1825, 0.7501, 0.1632]], "relaxed_in": "r²SCAN+rVV10", "before_relaxation": {"source": "a calculated one from the Alexandria database", "space_group": "P2_1/c", "cell": {"a": 12.613, "b": 3.688, "c": 6.796, "beta": 91.45}, "sites": [["Pd", "4e", 0.0631, 0.25, 0.3778], ["N", "4e", 0.4662, 0.0502, 0.4534], ["Te", "4e", 0.1589, 0.75, 0.1322]]}}, "values": {"formation_energy_eV_per_atom": -0.168, "energy_above_hull_meV_per_atom": 97, "cohesive_energy_eV_per_atom": 4.08, "band_gap_eV": 0.0, "states_at_fermi_level_per_eV_per_atom": 0.24, "unenhanced_sommerfeld_coefficient_mJ_per_K2_per_mol_of_atoms": 0.56, "density_g_per_cm3": 6.17, "volume_Å3_per_atom": 22.25, "magnetic_order": "none", "formation_energy_with_spin_orbit_eV_per_atom": -0.162, "band_gap_with_spin_orbit_eV": 0.0, "states_at_fermi_level_with_spin_orbit_per_eV_per_atom": 0.27, "dimensions_of_bonding": 2, "is_polar": false, "nearest_neighbours_Å": {"N–N": 1.09, "Pd–Te": 2.75}, "neighbours": {"Pd": "5 Te (4 at 2.75 and 1 at 2.80 Å) and 4 Pd at 2.93 Å", "N": "1 N at 1.09 Å", "Te": "5 Pd (4 at 2.75 and 1 at 2.80 Å)"}, "lowest_mixture_of_other_formulas": [{"formula": "Pd3Te2", "space_group": "R32", "share_of_atoms": 0.417, "formation_energy_eV_per_atom": -0.389, "structure_is_from": "OQMD"}, {"formula": "N2", "space_group": "P4_2/mnm", "share_of_atoms": 0.333, "formation_energy_eV_per_atom": -0.047, "structure_is_from": "the Materials Project"}, {"formula": "PdTe2", "space_group": "P-3m1", "share_of_atoms": 0.25, "formation_energy_eV_per_atom": -0.349, "structure_is_from": "the Materials Project"}], "energy_above_that_mixture_meV_per_atom": 97}, "notes_on_the_results": {"notes": ["DFT reaches this structure both by itself and after a learned potential has taken the relaxation's first steps. No distortion of lower symmetry was looked for, except any that an order of spins or orbitals brings, so the crystal may be unstable against one.", "Through its 5 Te, Pd shares edges with 8 Pd, and corners with 4 Pd (Pd–Te–Pd 128°). That count leaves out N.", "The strongest bonds, judged by their lengths, form layers and separate N₂ groups, and the shortest contact between those is N–N at 3.10 Å. That joins two of one kind of part, and not parts of different kinds.", "The formation energy is relative to fcc Pd (ferromagnetic in r²SCAN+rVV10, unlike the real metal; the moments lower that metal by about 10 meV per Pd atom), N₂ molecules and trigonal Te.", "No lower state came from starting with parallel spins.", "Its electrons could fill whole bands, but these overlap the next by at least 0.84 eV."]}, "run_times": {"relaxation_and_ground_state": ["The learned potential PET-MAD, first guess at the structure, which DFT may not use (12 atoms): 16 s on 4 vCPUs (AMD EPYC).", "r²SCAN+rVV10 single point, 2 runs (12 atoms, 30 k-points, spin-polarised): 19 to 21 s each on 4 vCPUs (AMD EPYC).", "r²SCAN+rVV10 single point, 3 runs (12 atoms, 144 k-points, light settings): from 8 s to 11 s (spin-polarised) on 16 vCPUs (AMD EPYC), summing to 28 s.", "r²SCAN+rVV10 relaxation, 5 runs (12 atoms): from 6 s (60 k-points, 2 steps) to 48 s (120 k-points, 17 steps) on 16 vCPUs (AMD EPYC), summing to 2.0 min.", "r²SCAN+rVV10 single point with band energies (12 atoms, 180 k-points, bands at 248 k-points): 20 s on 16 vCPUs (AMD EPYC).", "r²SCAN+rVV10 single point with density of states (12 atoms, 80 k-points, 640-point k-mesh for the density of states): 12 s on 16 vCPUs (AMD EPYC).", "r²SCAN+rVV10+SOC single point with density of states (12 atoms, 80 k-points, 640-point k-mesh for the density of states): 32 s on 16 vCPUs (AMD EPYC).", "Together these used 60 vCPU-minutes."]}}